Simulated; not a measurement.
{"formula": "La2SiO4I2", "space_group": "P-1", "property": "effective masses", "method": {"name": "r²SCAN+rVV10 without spin–orbit coupling or phonons, as the bare bands' conductivity masses, averaged over each edge's carriers at 300 K", "program": "The DFT code and BoltzTraP2 26.3.1"}, "notes": ["The layers lie in the ab plane.", "A carrier's mass is the harmonic mean over directions.", "The distance to the next band is the least at one k-point, among the states within 0.1 eV of the edge.", "A density-of-states mass gives the effective density of states at 300 K, and can lie under the conductivity mass where a band isn't parabolic.", "Spin–orbit coupling on its heavy atoms can change the masses markedly.", "Values are capped at 50 mₑ. A heavier mass is only rough, and the interpolation's noise can make it far too light.", "Coordinates of k are in the reciprocal axes of the conventional cell.", "The remaining notes are on the crystal's structure and ground state.", "The gap in r²SCAN+rVV10 is typically 20 to 30% too narrow, by our tests.", "With spin–orbit coupling a gap in r²SCAN+rVV10 is usually too narrow, so it needn't be nearer the real one than the gap without."], "caution": "Some of these results are doubtful; see the notes after them.", "values": {"electron_mass_mₑ": 12, "electron_masses_by_direction_mₑ": {"at 2° from a": 5.8, "at 12° from c": 18, "at 6° from the normal to the ac plane": 31}, "electron_mass_within_layers_mₑ": 9.7, "electron_density_of_states_mass_mₑ": 7.3, "effective_density_of_conduction_states_at_300_K_per_cm3": 5e+20, "conduction_bottom_at": "zone-boundary point k = (0, 0, 0.5)", "distance_to_the_next_conduction_band_eV": 0.0, "hole_mass_mₑ": 2.0, "hole_masses_by_direction_mₑ": {"along a": 0.87, "along b": 3.1, "normal to the ab plane": "over 50"}, "hole_mass_within_layers_mₑ": 1.4, "hole_density_of_states_mass_mₑ": 3.0, "effective_density_of_valence_states_at_300_K_per_cm3": 1.3e+20, "valence_top_at": "zone-boundary point k = (0, 0, 0.5)", "distance_to_the_next_valence_band_eV": 0.02}, "structure": {"cell": {"a": 8.443, "b": 8.555, "c": 11.933, "alpha": 109.26, "beta": 99.2, "gamma": 90.04}, "sites": [["La", "2i", 0.1378, 0.2824, 0.309], ["La", "2i", 0.2141, 0.0694, 0.6309], ["La", "2i", 0.2765, 0.782, 0.3089], ["La", "2i", 0.3457, 0.5704, 0.6316], ["Si", "2i", 0.0552, 0.6963, 0.4767], ["Si", "2i", 0.4338, 0.1968, 0.477], ["O", "2i", 0.0548, 0.8556, 0.4303], ["O", "2i", 0.1244, 0.7639, 0.6222], ["O", "2i", 0.125, 0.3744, 0.5339], ["O", "2i", 0.183, 0.5776, 0.4064], ["O", "2i", 0.2741, 0.0779, 0.4074], ["O", "2i", 0.3905, 0.8732, 0.5332], ["O", "2i", 0.4132, 0.356, 0.4305], ["O", "2i", 0.4306, 0.2643, 0.6226], ["I", "2i", 0.0155, 0.0949, 0.8622], ["I", "2i", 0.1462, 0.5453, 0.8414], ["I", "2i", 0.3524, 0.4061, 0.1374], ["I", "2i", 0.49, 0.9579, 0.1606]], "relaxed_in": "r²SCAN+rVV10", "starting_structure": "a calculated one from the Materials Project"}, "ground_state": {"method": "r²SCAN+rVV10", "program": "dft", "energy_above_hull_meV_per_atom": 7, "magnetic_order": "none"}, "notes_on_the_results": {"notes": ["Holes, whose edge lies at the zone-boundary point k = (0, 0, 0.5): 0.87 mₑ along a, 3.06 along b and 110 normal to the ab plane, with a harmonic mean of 2.03. Within the layers the mass runs from 0.87 mₑ along a to 3.06 along b, with a harmonic mean of 1.36. Their density-of-states mass, with all bands and valleys, is 3.02 mₑ. At the edge's own wavevector, the next band lies 0.13 eV lower. Among the states within 0.1 eV of the edge, that vertical distance falls to about 0.02 eV.", "With spin–orbit coupling the valence top is at Γ, so the holes' masses may differ from these.", "The remaining notes are on the crystal's structure and ground state.", "The ground state's band edges weren't searched for again with spin–orbit coupling, so its gap with that may be too wide."], "on_the_method": {"known_error": "We have no test on bands as narrow as its electrons', whose masses depend strongly on the functional, and whose real carriers often hop as small polarons, while in our tests the holes' masses of nine semiconductors were 13% off HSE06's."}}, "run_times": {"this_property": ["r²SCAN+rVV10 single point with band energies, 5 runs (36 atoms, 12 k-points): from 16 s (bands at 37 k-points) to 3.0 min (bands at 320 k-points) on 16 vCPUs (AMD EPYC), summing to 8.1 min.", "BoltzTraP2, band interpolation and Boltzmann transport (36 atoms, 48 bands, 408 irreducible k-points): 13 s on 4 vCPUs (AMD EPYC).", "Together these used 2.2 vCPU-hours."]}}